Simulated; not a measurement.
{"formula": "RhZnGa", "space_group": "Pmmm", "property": "electric field gradients and quadrupole couplings", "method": {"name": "r²SCAN", "program": "dft", "known_error": "In our tests on 74 crystals, 83 quadrupole couplings of various elements lay typically 10% from the measured ones, and within 25% four times in five, though small ones can be far off."}, "notes": ["The gradients are for atoms at rest. Vzz is the tensor's principal value of largest size. A coupling is the size of eQVzz/h, for the isotope's tabulated quadrupole moment Q (Stone, IAEA, INDC(NDS)-0833, 2021)."], "caution": "Some of these results are doubtful; see the notes after them.", "structure": {"cell": {"a": 2.798, "b": 4.147, "c": 4.307}, "sites": [["Rh", "1a", 0, 0, 0], ["Zn", "1d", 0.5, 0, 0.5], ["Ga", "1f", 0.5, 0.5, 0]], "relaxed_in": "r²SCAN", "starting_structure": "a calculated one from the Alexandria database"}, "values": {"sites": {"Rh": {"Vzz_1e21_V_per_m2": -7.32, "asymmetry": 0.27}, "Zn": {"Vzz_1e21_V_per_m2": 11.3, "asymmetry": 0.57, "isotope": "67Zn", "quadrupole_coupling_size_MHz": 33.3, "highest_NQR_line_MHz": 9.46}, "Ga": {"Vzz_1e21_V_per_m2": 17.4, "asymmetry": 0.67, "Vzz_axis": "along c", "isotope": "69Ga", "quadrupole_coupling_size_MHz": 71.8, "highest_NQR_line_MHz": 38.5}}}, "ground_state": {"method": "r²SCAN", "program": "dft", "energy_above_hull_meV_per_atom": 28, "magnetic_order": "none"}, "notes_on_the_results": {"notes": ["By Löwdin's projections, Ga's p orbital along the axis of Vzz holds 0.61 electrons, and the two across it 0.85 each on average. These counts move charge from anions to cations, so they compare only between sites with like neighbours, and to about 0.03 electron. In our tests such counts followed large changes of a gradient, but not always those of about 10%.", "At Rh and Zn, a coarser mesh of k-points may change the gradient by up to a quarter, or by 0.04 × 10²¹ V/m² where it is small."]}, "run_times": {"this_property": ["r²SCAN single point with electric field gradients (3 atoms, 19,152 k-points): 12 s on 16 vCPUs (AMD EPYC).", "r²SCAN single point with electric field gradients (3 atoms, 7,644 k-points): 26 s on 4 vCPUs (AMD EPYC).", "r²SCAN single point (3 atoms, 4,114 k-points): 21 s on 4 vCPUs (AMD EPYC).", "Together these used 6.3 vCPU-minutes."]}}